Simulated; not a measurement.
{"fragment": "O2", "formula": "O2", "covered_by": "C2H5*, 5 in the cell, or 4.9 a nm²", "face": "Ru(0001)", "about": "Part of a network of reactions for the thermal atomic layer deposition of Ru on itself. The slab was cut from the crystal at rev-vdW-DF2's lattice (a = 2.711, c = 4.276 Å), and is 6.4 Å thick, with its lowest 50% of atoms held. In rev-vdW-DF2's tests of this slab with Cl, CO and an adatom, a finer k-mesh than the energies' moved an energy of adsorption by up to 0.01 eV (0.5%), a wider cell (where the site was the same) by 0.01 eV (0.6%), and more held layers by 0.07 eV (3.3%), where the percentages are of those energies' mean size.", "method": "Plane-wave PAW DFT in our DFT code. rev-vdW-DF2 made the structures and vibrations, from starts that learned potentials proposed, and r²SCAN+rVV10, optB88-vdW and RPBE are single points on those structures. optB88-vdW is close kin to rev-vdW-DF2, so their agreement shows little. RPBE has no dispersion, so it binds large fragments too weakly, to the slab and to each other. A star marks what is adsorbed. Energies are electronic, with no zero-point energy unless they say so. PET-MAD ran with D3 dispersion. The slab is Ru64, with its lowest 32 atoms held, in a cell of 1.02 nm² by 25 Å, with a dipole correction. Its k-mesh is 2×2 shifted for structures and 3×3 shifted for energies, which are extrapolated from a Gaussian smearing of 0.2 eV. Each energy had a search for lower electronic states. rev-vdW-DF2's also tested for a magnet, and the other methods have spin only where it found one. In a bond or a structure the slab's atoms are marked (s) and the layer's (l), and z is from the slab's highest atom under the layer alone. Atoms count as bonded within 1.22 times the sum of their covalent radii plus 0.1 Å, and hollows of different stacking aren't told apart. Wavenumbers are with the slab held still, so by the reduced mass the stretch of a bond to one of its atoms is too low, by up to about half where that atom is much the lighter. The layer is held still too, so the stretch of a heavy atom's bond to one of its light atoms can be several times too low. The layer's copies are spectators, and whatever the equation names is added to them. Every structure has that same count, which stay whole on the slab but are arranged anew, and its energy is taken against the layer alone, as its own search arranged it, which needn't be the lowest way. What is added can squeeze the spectators into the rest of a small cell, which can cost more than on a wide face at this coverage. Only a metal atom that is added, bare or in a complex, may bond to spectators, and not if one of its ligands is their like. Any other bond to one counts as another species, and so as another step. Whether such a layer would form, or last at a process's temperature, isn't tested here.", "the_layer_alone_in_rev-vdW-DF2": {"copies_by_their_bonds": {"C to 3 Ru; H to 1 Ru": 2, "C to 2 Ru": 1, "C to 3 Ru; H to 1 Ru (×2)": 1, "C to 1 Ru": 1}}, "known_errors": ["Against 9 binding energies of H, O and small molecules on Ru, Rh and Ir, derived from measurements, the mean absolute error was 0.33 eV (29% of the mean size) in rev-vdW-DF2, 0.49 (43%) in r²SCAN+rVV10, 0.33 (29%) in optB88-vdW and 0.29 (25%) in RPBE. In rev-vdW-DF2, all of them were too strong. RPBE's error is mostly that of NH₃ and two alkanes, which it binds too weakly or not at all. In rev-vdW-DF2, 7 differences between them of over 0.2 eV (0.61 on average) were 25% off, and 100% had the right sign. So rev-vdW-DF2 missed our pass mark (0.2 eV and 25%, with differences under 50% off and 85% right in sign). Trends between faces are barely tested. No measured case had a halogen, a precursor or a large ligand, or was on Mo or a compound.", "That check is of clean faces. Among spectators only two values were checked, water's binding among O on Ru and CO's barrier to burning among O on Rh (with 0.44 of a layer, against the measured 0.5), and the mean absolute error was 0.18 eV (20% of the mean size) in rev-vdW-DF2, 0.33 (37%) in r²SCAN+rVV10, 0.18 (21%) in optB88-vdW and 0.27 (30%) in RPBE. These are too few for a pass.", "A lower arrangement may exist. A fragment that is no step's reactant has seldom had such a start.", "Of 161 random states and tops on covered faces, a search twice as long from another seed found one lower by over 0.1 eV for 29 (18%), by 1.12 eV at most, and only a higher one for 25. It found one for 1 of the 2 that had none.", "In 14 random cases with no spin in the narrower cells, VASP's r²SCAN+rVV10 gave the saddles' heights over their two ends within 0.008 eV of this program's on average (1.0% of their mean size), and 0.04 eV at worst."], "search": "The learned potential PET-MAD relaxed 56 starts, and then 32 changes to the lowest. The starts brought the free molecule down onto the layer or into a hole in it, or took its poses from the clean face, so a lower form may lie behind a barrier. One more had DFT's state on the clean face, held while the spectators settled. Some were set aside, as it broke up (2 starts). Another learned potential relaxed the lowest again. DFT relaxed 9 of the proposed structures.", "reaction": "O2(g) → O2*", "its_energy_eV": {"covered": {"rev-vdW-DF2": -1.18, "r²SCAN+rVV10": -1.14, "optB88-vdW": -1.23, "RPBE": -0.06, "range": "1.17 eV, 130% of their mean size (0.09 eV without RPBE)", "signs": "agree"}}, "in_rev-vdW-DF2": {"bonded": "O to 3 Ru", "bonds_to_the_slab_Å": {"O1–Ru(s)": [2.11, 2.15, 2.22]}, "own_bonds_Å": {"O1–O2": 1.36}, "bader_charge_e": -0.89, "bader_charges_e": {"O1": -0.51, "O2": -0.38}, "work_function_eV": {"the_layer_alone": 3.69, "with_it": 4.1}, "wavenumbers_cm-1": "136 161 279 368 392 912", "to_the_nearest_spectators_Å": ["O2–H(l) 2.35", "O2–H(l) 2.42", "O2–H(l) 2.42"], "structure_Å": "O1 0.00 0.00 1.50; O2 0.20 0.02 2.84; Ru(s) 1.23 0.67 -0.08; Ru(s) -0.02 -1.65 0.13; Ru(s) -1.43 0.68 -0.06; H(l) 1.12 -2.10 2.43; H(l) 2.30 1.23 2.77; H(l) -1.97 1.07 2.68"}, "notes": ["So that value says nothing of the layer's effect, and isn't given."], "doubts": ["Some of these results are doubtful; see the notes after them."], "notes_on_the_results": {"doubts": ["In rev-vdW-DF2 6 of 9 starts of O2* didn't stay as they were. The lowest of those became 2 O*, 3.74 eV below the given state, which may be short-lived."]}, "run_times": ["a search for a fragment's layers with the learned potential PET-MAD (141 atoms): 2,943 s on 16 vCPUs (AMD EPYC).", "anneals by molecular dynamics, and relaxations with a learned potential, and not DFT (99 atoms): 108 s on one shared H100.", "relaxations with a learned potential, and not DFT, 2 runs (99 to 101 atoms): 1 to 2 s each on one shared H100.", "rev-vdW-DF2 relaxation of a slab in our DFT code, 14 runs (99 to 101 atoms): 84 to 849 s each on 16 vCPUs (AMD EPYC, Intel Xeon, Intel Xeon 6975P-C).", "rev-vdW-DF2 single point on a slab in our DFT code, with a search for lower electronic states, 3 runs (99 to 101 atoms): 53 to 1,417 s each on 16 vCPUs (AMD EPYC, Intel Xeon).", "a search for a fragment's poses with the learned potential PET-MAD (66 atoms): 117 s on 16 vCPUs (AMD EPYC).", "a search for a fragment's poses among spectators with the learned potential PET-MAD (101 atoms): 409 s on 16 vCPUs (AMD EPYC).", "a search for spectators' places around a held fragment with the learned potential PET-MAD (101 atoms): 222 s on 16 vCPUs (AMD EPYC).", "r²SCAN+rVV10 single point on a slab in our DFT code, with a search for lower electronic states, 2 runs (99 to 101 atoms): 129 to 246 s each on 16 vCPUs (AMD EPYC).", "optB88-vdW single point on a slab in our DFT code, with a search for lower electronic states, 2 runs (99 to 101 atoms): 46 to 77 s each on 16 vCPUs (AMD EPYC).", "RPBE single point on a slab in our DFT code, with a search for lower electronic states, 2 runs (99 to 101 atoms): 39 to 149 s each on 16 vCPUs (AMD EPYC, Intel Xeon).", "rev-vdW-DF2 force constants of an adsorbate by finite differences in our DFT code (101 atoms): 851 s on 16 vCPUs (Intel Xeon)."]}